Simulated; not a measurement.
{"formula": "Pd8SnAs2", "space_group": "C2/m", "property": "relaxed structure and formation energy", "method": {"name": "r²SCAN", "program": "dft", "known_error": "On alloys and other crystals with few anions or none in our tests, it missed measured formation enthalpies by 0.05 eV per atom and volumes by 1.5% on average. Its competing phases and elements may have used any of our builds. Put on one zero, their energies agreed within 0.13 meV per atom in nine of ten, but about one magnetic run in fifty ended in another state."}, "notes": ["A learned potential took the relaxation's first steps, and DFT finished it. No distortion of lower symmetry was looked for, except any that an order of spins or orbitals brings, so the crystal may be unstable against one.", "The values with spin–orbit coupling rest on a further run, with no atom moved. All the others leave it out.", "The hull is built from a list of measured and predicted phases of these elements, in the same method. Most of those were relaxed by a learned potential and then loosely by DFT, which in a few left the potential's cell as it was.", "In our tests the cohesive energies of 22 transition metals missed by 0.4 eV per atom on average, and a compound carries its elements' errors in proportion.", "The states at the Fermi level are averaged over about 0.1 eV.", "A label such as Pd1 counts that element's sites, in the structure's order.", "r²SCAN puts grey tin, the reference for Sn, about 0.1 eV per atom too far below white tin, the metal (against the real difference in Mehl et al., arXiv:2010.07168). So a metal's formation energy can be about 0.1 eV too high for each Sn atom, as our fit to measured intermetallics also finds, with a wide scatter. That changes its energy above the hull only where elemental Sn is a competing phase."], "values": {"formation_energy_eV_per_atom": -0.4, "energy_above_hull_meV_per_atom": 40, "cohesive_energy_eV_per_atom": 4.2, "band_gap_eV": 0.0, "states_at_fermi_level_per_eV_per_atom": 0.42, "unenhanced_sommerfeld_coefficient_mJ_per_K2_per_mol_of_atoms": 0.98, "density_g_per_cm3": 10.49, "volume_Å3_per_atom": 16.12, "magnetic_order": "none", "formation_energy_with_spin_orbit_eV_per_atom": -0.395, "band_gap_with_spin_orbit_eV": 0.0, "states_at_fermi_level_with_spin_orbit_per_eV_per_atom": 0.42, "dimensions_of_bonding": 3, "is_polar": false, "nearest_neighbours_Å": {"Pd–As": 2.42, "Pd–Sn": 2.66}, "neighbours": {"Pd1": "2 As at 2.42 Å (135° apart), 1 Sn at 2.66 Å and 8 Pd (2 at 2.89, 4 at 2.91 and 2 at 3.19 Å)", "Pd2": "2 As at 2.47 Å, 1 Sn at 2.69 Å and 8 Pd at 2.72 to 3.19 Å", "Pd3": "2 As at 2.50 and 2.58 Å, 8 Pd at 2.79 to 3.03 Å and 2 Sn at 2.99 Å", "Sn": "12 Pd (2 at 2.66, 2 at 2.69 and 8 at 2.99 Å) [cuboctahedron]", "As": "8 Pd at 2.42 to 2.58 Å [AsPd₈ square antiprism]"}, "lowest_mixture_of_other_formulas": [{"formula": "Pd5SnAs", "space_group": "P4/mmm", "share_of_atoms": 0.636, "formation_energy_eV_per_atom": -0.48, "structure_is_by_analogy": true}, {"formula": "Pd3As", "space_group": "I-4", "share_of_atoms": 0.364, "formation_energy_eV_per_atom": -0.368, "structure_is_from": "the Materials Project"}], "energy_above_that_mixture_meV_per_atom": 40}, "structure": {"cell": {"a": 7.48, "b": 11.078, "c": 4.465, "beta": 106.53}, "sites": [["Pd", "4g", 0, 0.2399, 0], ["Pd", "4i", 0.3753, 0, 0.1705], ["Pd", "8j", 0.1946, 0.127, 0.5928], ["Sn", "2a", 0, 0, 0], ["As", "4h", 0, 0.3231, 0.5]], "relaxed_in": "r²SCAN", "before_relaxation": {"source": "a calculated one from the Alexandria database", "space_group": "C2/m", "cell": {"a": 7.534, "b": 11.168, "c": 4.518, "beta": 106.61}, "sites": [["Pd", "4g", 0, 0.2398, 0], ["Pd", "4i", 0.3762, 0, 0.1717], ["Pd", "8j", 0.1952, 0.1267, 0.5934], ["Sn", "2a", 0, 0, 0], ["As", "4h", 0, 0.3226, 0.5]]}}, "notes_on_the_results": {"notes": ["The formation energy is relative to fcc Pd (ferromagnetic in r²SCAN, unlike the real metal; the moments lower that metal by about 10 meV per Pd atom), grey Sn and black As (not its usual form).", "Another structure of this formula, one from Alexandria in space group P-1, lies 20 meV per atom below the crystal. That structure has a formation energy of −0.420 eV per atom and 15.8 Å³ per atom, and is listed with 11 atoms in its primitive cell. On its own mesh of k-points, that structure's gap is zero in r²SCAN.", "No lower state came from starting with parallel spins."]}, "run_times": {"relaxation_and_ground_state": ["The learned potential PET-MAD, first guess at the structure, which DFT may not use (11 atoms): 12 s on 4 vCPUs (AMD EPYC).", "r²SCAN single point, 2 runs (11 atoms): 16 s (54 k-points, spin-polarised) and 70 s (200 k-points, light settings) on 4 vCPUs (Intel Xeon).", "r²SCAN single point, 3 runs (11 atoms): from 12 s to 16 s (both of those: 200 k-points, spin-polarised, light settings) on 16 vCPUs (Intel Xeon), summing to 40 s.", "r²SCAN relaxation, 2 runs (11 atoms, 5 steps): 12 s (224 k-points) and 21 s (540 k-points) on 16 vCPUs (Intel Xeon).", "r²SCAN single point with band energies (11 atoms, 288 k-points, bands at 382 k-points): 26 s on 16 vCPUs (Intel Xeon).", "r²SCAN single point with density of states (11 atoms, 135 k-points, 1,080-point k-mesh for the density of states): 20 s on 16 vCPUs (Intel Xeon).", "r²SCAN+SOC single point with density of states (11 atoms, 135 k-points, 1,080-point k-mesh for the density of states): 53 s on 16 vCPUs (AMD EPYC).", "Together these used 52 vCPU-minutes."]}}